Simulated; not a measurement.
{"formula": "BaCaMgBi2", "space_group": "Cmc2_1", "property": "refractive index and optical absorption", "method": {"name": "r²SCAN with spin–orbit coupling, by independent particles, with the shift that would give HSE06's gap without the coupling, and without excitons, local fields or phonons", "program": "dft", "known_error": "In our tests it missed 15 measured gaps of compounds of Tl, Pb or Bi by 0.4 eV on average, mostly too low, and eight refractive indices were 4% too high."}, "notes": ["Each transition is smeared by 0.1 eV, which limits how well an onset is placed.", "The remaining notes are on the crystal's structure and ground state.", "Without spin–orbit coupling, the gap in r²SCAN+rVV10 of a compound of Pb, Bi or Po can be far wider than the real one, as it is in PbTe and Bi₂Te₃.", "With spin–orbit coupling a gap in r²SCAN+rVV10 is usually too narrow, so it needn't be nearer the real one than the gap without."], "caution": "Some of these results are doubtful; see the notes after them.", "values": {"refractive_index_at_long_wavelengths": 3.41, "electronic_permittivity": 11.7, "refractive_index_at_589_nm": 3.97, "refractive_index_at_589_nm_by_polarisation": {"along a": 4.01, "along b": 3.76, "along c": 4.13}, "birefringence_at_long_wavelengths": 0.094, "birefringence_at_589_nm": 0.372, "abbe_number": null, "onset_of_direct_absorption_at_1_per_μm_eV": 0.86, "onset_above_band_gap_eV": 0.68, "onset_of_direct_absorption_at_10_per_μm_eV": 1.62, "direct_absorption_at_589_nm_per_μm": 30, "efficiency_of_an_ideal_solar_cell_0.5_μm_thick_by_direct_absorption_percent": 0.7}, "structure": {"cell": {"a": 4.859, "b": 18.966, "c": 7.509}, "sites": [["Ba", "4a", 0, 0.1978, 0], ["Ca", "4a", 0, 0.0195, 0.2917], ["Mg", "4a", 0, 0.4067, 0.1185], ["Bi", "4a", 0, 0.1655, 0.5151], ["Bi", "4a", 0, 0.4406, 0.5102]], "relaxed_in": "r²SCAN+rVV10", "starting_structure": "a calculated one from the Open Quantum Materials Database"}, "ground_state": {"method": "r²SCAN+rVV10", "program": "dft", "energy_above_hull_meV_per_atom": 0, "magnetic_order": "none"}, "notes_on_the_results": {"notes": ["Every transition is moved up by 0.13 eV, which without the coupling would make the least direct gap 0.91 eV, as in HSE06. The coupling narrows r²SCAN's least direct gap by 0.37 eV, to 0.41 eV, which the shift makes 0.54 eV. It narrows r²SCAN's band gap by 0.42 eV, and the same change turns the 0.60 eV in HSE06 into 0.18 eV.", "Direct absorption that is under 1 per μm, but can still matter in a thick piece, begins at the least direct gap of 0.54 eV.", "Some polarisation reaches 1 per μm at 0.60 eV, and at 0.97 eV all of them do, a spread of 0.36 eV. By axis, it is first reached at 0.97 eV along a, 0.87 eV along b and 0.60 eV along c. In between, the strongest absorption falls back to 1.4 per μm, at 0.82 eV.", "Up to 8 eV, the mean ε₂, smoothed, has a peak of 14 at 3.1 eV.", "Light of 589 nm lies above the direct gap, so the index there is the real part of a complex one, which we haven't tested and which can change fast with the wavelength. The mean index doesn't rise from 656 nm to 486, where it is 4.07 and 3.64, so it has no Abbe number.", "Sunlight (AM1.5G) offers 69.0 mA/cm² above the band gap of 0.18 eV, of which a film 500 nm thick on a mirror, with no reflection at its front, absorbs 56.4 by direct transitions. With only the radiative loss of a perfect absorber with that gap, a film's efficiency would be 0.7%.", "Without the coupling, by the same functional and shift, absorption would reach 1 per μm at 1.28 eV, which is 0.68 eV above its band gap of 0.60 eV; the spread between polarisations would be 0.52 eV; at 589 nm the absorption would be 19 per μm and the index 4.39; a film's efficiency would be 11.9%.", "The coupling could be strong enough here to have inverted the bands, which this crystal's symmetry wouldn't show. If it has, this isn't an ordinary insulator's spectrum."]}, "run_times": {"this_property": ["r²SCAN single point, 2 runs (10 atoms): 16 s (36 k-points) and 23 s (144 k-points) on 4 vCPUs (AMD EPYC).", "r²SCAN single point with band energies (10 atoms, 80 k-points, bands at 102 k-points): 21 s on 16 vCPUs (AMD EPYC).", "r²SCAN single point with band energies, 2 runs (10 atoms, 80 k-points): 23 s (bands at 18 k-points) and 25 s (bands at 14 k-points) on 4 vCPUs (AMD EPYC).", "HSE06 single point with band energies (10 atoms, 48 k-points, bands at 2 k-points): 46 s on 16 vCPUs (AMD EPYC).", "r²SCAN+SOC single point with band energies (10 atoms, 48 k-points, with a search for the band edges over many further k-points): 32 s on 16 vCPUs (AMD EPYC).", "r²SCAN+SOC ground state and band symmetries (10 atoms, 144 k-points): 1.7 min on 16 vCPUs (AMD EPYC).", "r²SCAN+SOC single point with independent-particle optics (10 atoms, 72 k-points, 1,944-point k-mesh for the optics, 160 empty bands): 29 min on 32 vCPUs (AMD EPYC).", "r²SCAN single point with independent-particle optics (10 atoms, 72 k-points, 1,944-point k-mesh for the optics, 80 empty bands): 6.1 min on 16 vCPUs (AMD EPYC).", "r²SCAN single point with independent-particle optics (10 atoms, 135 k-points, 80 empty bands): 19 min on 4 vCPUs (AMD EPYC).", "Together these used 19 vCPU-hours."]}}